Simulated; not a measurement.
{"formula": "BiB3O6", "space_group": "P2_1/c", "property": "effective masses", "method": {"name": "r²SCAN without spin–orbit coupling or phonons, as the bare bands' conductivity masses, averaged over each edge's carriers at 300 K", "program": "The DFT code and BoltzTraP2 26.3.1"}, "notes": ["A carrier's mass is the harmonic mean over directions.", "The distance to the next band is the least at one k-point, among the states within 0.1 eV of the edge.", "Spin–orbit coupling on its heavy atoms can change the masses markedly.", "Coordinates of k are in the reciprocal axes of the conventional cell.", "The remaining notes are on the crystal's structure and ground state.", "With spin–orbit coupling a gap in r²SCAN is usually too narrow, so it needn't be nearer the real one than the gap without."], "caution": "Some of these results are doubtful; see the notes after them.", "structure": {"cell": {"a": 4.425, "b": 6.735, "c": 14.001, "beta": 95.59}, "sites": [["Bi", "4e", 0.2206, 0.2017, 0.069], ["B", "4e", 0.1216, 0.081, 0.3599], ["B", "4e", 0.1726, 0.6899, 0.7476], ["B", "4e", 0.3436, 0.7409, 0.088], ["O", "4e", 0.0635, 0.1816, 0.2672], ["O", "4e", 0.158, 0.5632, 0.0936], ["O", "4e", 0.233, 0.6187, 0.8406], ["O", "4e", 0.2338, 0.6306, 0.506], ["O", "4e", 0.3413, 0.1891, 0.4273], ["O", "4e", 0.346, 0.6393, 0.6763]], "relaxed_in": "r²SCAN", "starting_structure": "a calculated one from the Materials Project"}, "values": {"electron_mass_mₑ": 6.2, "electron_masses_by_direction_mₑ": {"at 2° from a": 3.9, "along b": 5.2, "at 2° from the normal to the ab plane": 29}, "electron_density_of_states_mass_mₑ": 7.9, "effective_density_of_conduction_states_at_300_K_per_cm3": 5.6e+20, "conduction_bottom_at": "near k = (0.5, 0.41, 0.05)", "distance_to_the_next_conduction_band_eV": 0.0, "hole_mass_mₑ": 1.6, "hole_masses_by_direction_mₑ": {"along b": 0.79, "along a": 1.9, "normal to the ab plane": 21}, "hole_density_of_states_mass_mₑ": 3.1, "effective_density_of_valence_states_at_300_K_per_cm3": 1.4e+20, "valence_top_at": "zone-boundary point k = (0, 0.5, 0)", "distance_to_the_next_valence_band_eV": 0.0}, "ground_state": {"method": "r²SCAN", "program": "dft", "energy_above_hull_meV_per_atom": 6, "magnetic_order": "none"}, "notes_on_the_results": {"notes": ["Two bands meet at the valence top, to within 5 meV.", "The remaining notes are on the crystal's structure and ground state.", "The crystal lies 6 meV per atom above another structure of this formula, one from the Materials Project in space group Pca2_1.", "Without spin–orbit coupling, a wide gap in r²SCAN of an oxide of Bi is typically within about 10% of the measured edge of absorption."], "on_the_method": {"known_error": "We have no test on bands as narrow as its electrons', whose masses depend strongly on the functional, and whose real carriers often hop as small polarons."}}, "run_times": {"this_property": ["r²SCAN single point with band energies, 6 runs (40 atoms, 30 k-points): from 8 s (bands at 1 k-point) to 50 s (bands at 256 k-points) on 16 vCPUs (AMD EPYC), summing to 3.4 min.", "BoltzTraP2, band interpolation and Boltzmann transport (40 atoms, 7 bands, 531 irreducible k-points): 4 s on 4 vCPUs (Intel Xeon).", "Together these used 54 vCPU-minutes."]}}